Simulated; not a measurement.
{"formula": "CuCo3Pd2Se8", "space_group": "R3m", "property": "magnetic ground state among collinear orders", "method": {"name": "r²SCAN", "program": "dft", "known_error": "On metals of V to Ni other than oxides and halides in our tests, it told rightly whether a magnet has a net moment or is an antiferromagnet in 82 of 96, made strong magnets' net moments 14% too large on average, and gave moments to 13 of 22 that have no magnetic order. Its competing phases and elements may have used any of our builds. Put on one zero, their energies agreed within 0.13 meV per atom in nine of ten, but about one magnetic run in fifty ended in another state."}, "structure": {"cell": {"a": 7.071, "c": 18.009}, "sites": [["Cu", "3a", 0, 0, 0], ["Co", "9b", 0.1664, 0.8336, 0.2052], ["Pd", "3a", 0, 0, 0.3716], ["Pd", "3a", 0, 0, 0.7437], ["Se", "3a", 0, 0, 0.1339], ["Se", "3a", 0, 0, 0.6072], ["Se", "9b", 0.1516, 0.8484, 0.4649], ["Se", "9b", 0.1788, 0.8212, 0.9462]], "relaxed_in": "r²SCAN", "starting_structure": "a calculated one from the Alexandria database"}, "values": {"magnetic_order": "none", "kind_of_order_is_decided_in_this_method": true, "net_moment_μB_per_formula_unit": 0.0}, "ground_state": {"method": "r²SCAN", "program": "dft", "energy_above_hull_meV_per_atom": 16}, "notes_on_the_results": {"notes": ["No lower state came from starting with parallel or opposed spins."]}}